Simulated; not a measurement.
{"formula": "Cu2GaAlSe2S2", "space_group": "C2", "property": "phonon spectrum", "method": {"name": "harmonic phonons by finite displacements in r²SCAN", "program": "The DFT code for the forces and phonopy 4.13 for the dynamical matrices, with our own scripts for the force constants, their interpolation and the sums", "known_error": "In our tests of r²SCAN on insulators without moments, the highest optical frequency at Γ, without any longitudinal shift, was typically 1.3% from the measured one (91 crystals) and the entropy at 298 K 1.2% (62), with nine in ten within about 6 and 4%, but one soft polar mode was 30% too low. Those tests had phonopy's usual interpolation, and not this one, which hasn't been tested against measurement. It's least sure for the softest sound waves, which it can make too stiff or too soft, and so for the displacements, above all in layers, chains or molecules."}, "notes": ["The force constants are from frozen waves at 6 distinct wavevectors, on a superlattice that is at least 10 Å across.", "The LO–TO splitting is from Born charges and ε∞ found by perturbation theory with r²SCAN.", "The optical frequencies at Γ are without the shift of the longitudinal modes.", "The sums over the modes are given whether or not the crystal survives to each temperature, and leave out anharmonicity and thermal expansion.", "An instability between the calculated wavevectors could be missed, as could a weak one to a uniform strain.", "The Debye temperature is that of a Debye spectrum with the same mean frequency, and can lie far from the usual one, which rests on the sound waves.", "Wavevectors q are in the reciprocal axes of the conventional cell. After ≡ comes the shortest equivalent one.", "The remaining notes are on the crystal's structure and ground state.", "r²SCAN puts Cu's and Ag's filled d levels too high, so such a compound's gap is typically 0.6 to 1.1 eV too narrow, and can close."], "values": {"has_imaginary_modes": false, "highest_frequency_cm-1": 441, "optical_frequencies_at_gamma_cm-1": [67, 79, 92, 102, 110, 125, 155, 182, 182, 190, 194, 229, 254, 269, 277, 280, 322, 328, 361, 400, 417], "highest_longitudinal_frequency_at_gamma_cm-1": 440, "frequencies_at_zone_boundary_cm-1": {"q = (1, 0, 1/2)": [57, 58, 69, 70, 75, 76, 104, 105, 144, 156, 177, 178, 186, 187, 231, 250, 272, 281, 283, 324, 328, 373, 410, 419], "q = (1, 0, 0) ≡ (0, 1, 0)": [58, 68, 71, 79, 80, 88, 89, 108, 129, 153, 156, 181, 191, 198, 222, 258, 265, 278, 292, 322, 329, 372, 423, 423], "q = (0, 0, 1/2)": [59, 61, 65, 66, 70, 84, 100, 108, 147, 149, 166, 184, 189, 200, 229, 258, 261, 273, 297, 320, 325, 375, 403, 427], "q = (1/2, 1/2, 1/2)": [63, 66, 78, 80, 83, 101, 105, 116, 131, 151, 165, 182, 189, 196, 227, 253, 258, 277, 288, 315, 336, 376, 396, 432], "q = (1/2, 1/2, 0)": [64, 66, 72, 84, 89, 96, 109, 112, 134, 149, 171, 179, 186, 196, 222, 254, 261, 280, 284, 315, 338, 374, 394, 435]}, "dispersion_cm-1": {"(ζ, 0, 0)": {"ζ = 0": [0, 0, 0, 67, 79, 92, 102, 110, 126, 156, 182, 182, 190, 194, 229, 258, 272, 277, 280, 326, 328, 368, 400, 436], "ζ = 1/4*": [42, 45, 68, 72, 79, 92, 101, 111, 124, 156, 178, 182, 184, 196, 228, 257, 269, 278, 279, 319, 335, 370, 397, 436], "ζ = 1/2*": [64, 67, 72, 76, 95, 101, 104, 110, 130, 155, 169, 178, 187, 197, 222, 254, 262, 281, 282, 315, 338, 374, 395, 435], "ζ = 3/4*": [64, 68, 70, 80, 89, 93, 97, 107, 137, 153, 160, 181, 189, 199, 219, 257, 262, 279, 288, 318, 334, 373, 409, 430], "ζ = 1": [58, 68, 71, 79, 80, 88, 89, 108, 129, 153, 156, 181, 191, 198, 222, 258, 265, 278, 292, 322, 329, 372, 423, 423]}, "(0, ζ, 0)": {"ζ = 0": [0, 0, 0, 67, 79, 92, 102, 110, 125, 155, 182, 184, 191, 194, 236, 254, 269, 277, 285, 322, 332, 361, 417, 426], "ζ = 1/4*": [22, 23, 37, 67, 79, 91, 101, 107, 123, 154, 182, 183, 191, 195, 234, 255, 268, 276, 286, 322, 332, 363, 418, 425], "ζ = 1/2*": [42, 43, 69, 69, 78, 89, 101, 102, 118, 154, 177, 182, 191, 196, 228, 256, 267, 276, 289, 322, 331, 367, 420, 424], "ζ = 3/4*": [55, 59, 73, 76, 80, 89, 94, 112, 115, 154, 167, 182, 191, 198, 224, 258, 266, 278, 291, 322, 330, 371, 422, 424], "ζ = 1": [58, 68, 71, 79, 80, 88, 89, 108, 129, 153, 156, 181, 191, 198, 222, 258, 265, 278, 292, 322, 329, 372, 423, 423]}, "(0, 0, ζ)": {"ζ = 0": [0, 0, 0, 67, 79, 92, 102, 110, 125, 156, 182, 183, 190, 194, 229, 254, 271, 277, 280, 328, 330, 386, 400, 419], "ζ = 1/8*": [25, 34, 53, 70, 79, 93, 101, 111, 122, 156, 180, 182, 189, 195, 229, 255, 267, 278, 282, 321, 335, 385, 399, 420], "ζ = 1/4*": [45, 60, 68, 75, 92, 95, 100, 109, 114, 155, 174, 181, 190, 196, 229, 257, 261, 277, 286, 316, 336, 383, 399, 423], "ζ = 3/8*": [57, 65, 66, 70, 81, 90, 97, 111, 131, 154, 168, 183, 190, 199, 229, 258, 260, 275, 293, 316, 331, 378, 401, 426], "ζ = 1/2": [59, 61, 65, 66, 70, 84, 100, 108, 147, 149, 166, 184, 189, 200, 229, 258, 261, 273, 297, 320, 325, 375, 403, 427]}}, "density_of_states": {"bin_width_cm-1": 25, "percent_of_modes": [0, 1, 12, 13, 8, 3, 7, 13, 1, 3, 8, 8, 4, 4, 3, 3, 3, 3]}, "mean_frequency_cm-1": 201, "mean_frequency_by_element_cm-1": {"Cu": 116, "Ga": 177, "Al": 317, "Se": 167, "S": 276}, "debye_temperature_of_the_mean_frequency_K": 386, "widest_gap_cm-1": 23, "branch_groups": [{"branches": 14, "range_cm-1": [0, 201], "kinetic_energy_percent": {"Cu": 41, "Se": 32, "Ga": 13}}, {"branches": 1, "range_cm-1": [219, 236], "kinetic_energy_percent": {"Se": 53, "Ga": 26, "S": 15}}, {"branches": 4, "range_cm-1": [250, 297], "kinetic_energy_percent": {"S": 56, "Se": 18, "Ga": 14}}, {"branches": 2, "range_cm-1": [314, 338], "kinetic_energy_percent": {"S": 74, "Ga": 19}}, {"branches": 1, "range_cm-1": [361, 386], "kinetic_energy_percent": {"Al": 75, "Se": 15}}, {"branches": 2, "range_cm-1": [393, 441], "kinetic_energy_percent": {"Al": 56, "S": 42}}], "zero_point_energy_meV_per_atom": 37.5, "vibrational_free_energy_meV_per_atom": {"50 K": 37, "100 K": 33, "200 K": 16, "298 K": -12, "600 K": -139, "1000 K": -365}, "vibrational_entropy_J_per_K_mol_atoms": {"50 K": 3.6, "100 K": 10.6, "200 K": 22.7, "298 K": 31.3, "600 K": 47.9, "1000 K": 60.4}, "isochoric_heat_capacity_J_per_K_mol_atoms": {"50 K": 6.8, "100 K": 13.8, "200 K": 20.4, "298 K": 22.6, "600 K": 24.3, "1000 K": 24.7}, "isochoric_specific_heat_at_298_K_J_per_g_K": 0.406, "mean_on_site_force_constant_N_per_m": {"Cu": 62, "Ga": 164, "Al": 182, "Se": 157, "S": 160}, "rms_displacement_along_one_axis_at_298_K_Å": {"Cu": 0.123, "Ga": 0.093, "Al": 0.092, "Se": 0.091, "S": 0.091}, "rms_displacement_along_one_axis_at_0_K_Å": {"Cu": 0.053, "Ga": 0.043, "Al": 0.051, "Se": 0.041, "S": 0.049}, "rms_displacement_by_axis_at_298_K_Å": {"Cu": {"a": 0.124, "b": 0.123, "c": 0.12}, "Ga": {"a": 0.093, "b": 0.092, "c": 0.094}, "Al": {"a": 0.092, "b": 0.09, "c": 0.094}, "Se": {"a": 0.091, "b": 0.091, "c": 0.092}, "S": {"a": 0.09, "b": 0.092, "c": 0.089}}}, "structure": {"cell": {"a": 7.705, "b": 10.788, "c": 5.462, "beta": 135.1}, "sites": [["Cu", "2a", 0, 0, 0], ["Cu", "2b", 0, 0.2795, 0.5], ["Ga", "2a", 0, 0.5131, 0], ["Al", "2b", 0, 0.7711, 0.5], ["Se", "4c", 0.2442, 0.1417, 0.9971], ["S", "4c", 0.249, 0.8897, 0.5072]], "relaxed_in": "r²SCAN", "starting_structure": "a calculated one from the Materials Project"}, "ground_state": {"method": "r²SCAN", "program": "dft", "energy_above_hull_meV_per_atom": 30, "magnetic_order": "none"}, "notes_on_the_results": {"notes": ["For the interpolation, each force constant, apart from the dipoles' part, which is summed by Ewald's method, is shared among its pair's periodic images, with weights that fall as the seventh power of their distance, and the shares are then adjusted to meet Born and Huang's conditions of rotational invariance and zero stress. That leaves the modes at the superlattice's own wavevectors as they were calculated.", "The zone's boundary is listed only where a wave doubles the cell. The softest mode there has 43% of its kinetic energy on Cu, 42% on Se and 14% on Ga, and moves the atoms mostly along a. Cu moves furthest.", "The dispersion's lines are in the reciprocal axes of the conventional cell, and run from Γ up to the wave that doubles the primitive cell. A point with * is interpolated, which is least sure for the lowest branches, and can make a real mode imaginary, or an imaginary one real. At ζ = 0 the longitudinal modes have their shift for that direction."]}, "run_times": {"this_property": ["r²SCAN single point, 29 runs (8 atoms, 128 k-points): 33 to 45 s each on 4 vCPUs (AMD EPYC), summing to 20 min.", "r²SCAN single point, 88 runs (16 atoms, 64 k-points): 13 to 32 s each on 16 vCPUs (AMD EPYC), summing to 29 min.", "r²SCAN DFPT permittivity and Born charges with their ground state (8 atoms, 128 k-points, further k-points of its own for the field's response): 56 s on 16 vCPUs (AMD EPYC).", "phonopy, phonon spectrum and thermal properties from given force constants (8 atoms): 4 s on 4 vCPUs (AMD EPYC).", "phonopy, phonon spectrum and thermal properties from given force constants (8 atoms): 16 s on 1 vCPU (Intel Xeon).", "phonopy, phonon density of states from given force constants (8 atoms): 7 s on 1 vCPU (Intel Xeon).", "phonopy, phonon dispersion from given force constants (8 atoms): 1 s on 1 vCPU (Intel Xeon).", "Together these used 9.2 vCPU-hours."]}}